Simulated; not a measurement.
{"formula": "Rb2YScTe4", "space_group": "P2/m", "property": "point defect", "of": {"defect": "interstitial H"}, "method": {"name": "r²SCAN+rVV10 supercell at one k-point, searched from several starting structures in PBEsol, corrected for its size, and set against HSE06's band edges", "program": "VASP 6.6.1, with our DFT code for the band edges and the permittivity, and pydefect 0.10.1 for the correction", "known_error": "Hydrogen's levels were 0.07 eV from measured ones on average in eight semiconductors; formation energies were 0.5 eV off for Schottky and Frenkel pairs, nearly all in halides, and a like calculation of neutral oxygen vacancies was 0.8 eV off."}, "notes": ["Charges from +1 to −1 were calculated, in a supercell of 48 atoms whose images lie 9.8 Å apart. There, at one mean-value k-point, away from Γ, VASP relaxed twelve defect structures with PBEsol, and then, with r²SCAN+rVV10, the best at each charge that the defect held. A relaxation stops, often at its first step in the second functional, once it is predicted to gain under 4 meV more in the first or 8 meV in the second, and that gain is counted. One that runs out of steps may have up to 50 meV left. The size correction (after Kumagai and Oba) uses a static permittivity of 7.7 to 15.2 by axis.", "H₂ is taken as no richer than at 1000 K and 1 bar, and all else is at 0 K.", "Only its likeliest places were calculated, so a lower one may have been missed. Only the nearest neighbours are listed, so longer bonds may be left out.", "The remaining notes are on the crystal's structure and ground state.", "The gap in r²SCAN+rVV10 is typically 20 to 30% too narrow, by our tests.", "With spin–orbit coupling a gap in r²SCAN+rVV10 is usually too narrow, so it needn't be nearer the real one than the gap without."], "caution": "Some of these results are doubtful; see the notes after them.", "values": {"host_band_gap_eV": 1.76, "stable_charges": [1, -1], "further_charges_may_be_stable": true, "transition_levels": [{"charges": "+1/-1", "above_valence_band_eV": 0.81, "below_conduction_band_eV": 0.95}], "formation_energy_with_fermi_level_at_valence_band_top_eV": {"+1": 1.14, "-1": 2.77}, "formation_energy_with_fermi_level_in_mid_gap_eV": 1.88, "growth_for_these_energies": {"favours_the_defect": "most", "chemical_potentials_from_elements_at_0_K_eV": {"H": -0.71}, "in_equilibrium_with": ["H₂ gas at 1000 K and 1 bar"]}}, "structure": {"cell": {"a": 7.622, "b": 4.396, "c": 8.789, "beta": 106.77}, "sites": [["Rb", "1a", 0, 0, 0], ["Rb", "1e", 0.5, 0.5, 0], ["Y", "1f", 0, 0.5, 0.5], ["Sc", "1g", 0.5, 0, 0.5], ["Te", "2m", 0.2433, 0, 0.6993], ["Te", "2n", 0.2786, 0.5, 0.306]], "relaxed_in": "r²SCAN+rVV10", "starting_structure": "a calculated one from the Alexandria database"}, "ground_state": {"method": "r²SCAN+rVV10", "program": "our DFT code", "energy_above_hull_meV_per_atom": 8, "magnetic_order": "none"}, "notes_on_the_results": {"notes": ["Aligned by the mean electrostatic potential, HSE06's valence-band top lies 0.20 eV below r²SCAN+rVV10's, and its conduction-band bottom 0.25 eV above r²SCAN+rVV10's, whose gap is 1.31 eV with the supercell's settings. These values leave out spin–orbit coupling, which narrows the ground state's gap by 0.29 eV. Unless it is said below, a deep level stays put while those edges move, so its depth changes by that edge's shift.", "The level (+1/−1) is where those two charges cross, but the charge 0 may be stable between them, since the search for a trapped hole found only one that has at most a quarter of its orbital on any one atom, and whose depth this method can't give. Such a carrier can still be a small polaron that one atom shares with its neighbours. By r²SCAN or r²SCAN+rVV10, with the self-interaction taken out, most that we examined had over two thirds of their orbital on seven atoms. The charge of +1 may not be stable at all, since the state at a charge of 0 may lie lower.", "At a charge of +1, it has 1 Te at 1.72 Å. At a charge of −1, it has 1 Sc at 2.10 Å and 2 Y at 2.36 Å.", "These further numbers aren't settled. A state at a charge of 0 isn't counted, since a carrier might trap itself more deeply. If it is counted, then by r²SCAN+rVV10's own states, at +1, 0 and −1, the metastable (0/−1) lies 0.56 eV above the valence-band top. At a charge of 0 the search for a trapped hole found one that is bound by 0.52 eV, but only 23% of it lies on its leading atom. The distortion that traps the hole costs 0.74 eV, so that its light would peak at 0.50 eV."]}, "run_times": {"this_property": ["Our DFT code, r²SCAN single point, 2 runs (8 atoms): 12 s (36 k-points) and 16 s (140 k-points) on 4 vCPUs (Intel Xeon).", "Our DFT code, r²SCAN single point with band energies (8 atoms, 36 k-points, bands at 96 k-points): 5 s on 16 vCPUs (AMD EPYC).", "Our DFT code, r²SCAN single point with band energies, 2 runs (8 atoms): 12 s (36 k-points, bands at 21 k-points) and 15 s (72 k-points, bands at 4 k-points) on 4 vCPUs (Intel Xeon).", "Our DFT code, HSE06 single point with band energies (8 atoms, 48 k-points, bands at 2 k-points): 2.4 min on 16 vCPUs (Intel Xeon).", "Our DFT code, r²SCAN DFPT Γ-point phonons, permittivity and Born charges with their ground state (8 atoms, 80 k-points, further k-points of its own for the field's response): 43 s on 16 vCPUs (AMD EPYC).", "pydefect, finite-size charge corrections, 21 runs: 2 to 6 s each on 4 vCPUs (AMD EPYC), summing to 80 s.", "Its runs, timed or not, include those on the perfect crystal, and any on an element, but not those behind its hull of competing phases."]}}